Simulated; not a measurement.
{"formula": "Bi2Ga4O9", "space_group": "Pbam", "property": "core-level shift in X-ray photoemission", "of": {"line": "Bi 4f", "reference": "bismuth, in space group 166"}, "method": {"name": "r²SCAN without spin–orbit coupling, with a core electron taken out of one atom in a supercell of 60 atoms, and the valence electrons relaxed (ΔSCF). Our own script subtracts the reference crystal's result", "program": "VASP 6.6.1, with our DFT code and pydefect 0.10.1 for a charged supercell's images", "known_error": "In our tests on 16 lines of oxides with a gap, 11 shifts were 0.4 to 1.5 eV above the measured ones, by 1.1 on average, and the others, which were Ti's and those of the narrow-gap Bi₂O₂Se, were up to 0.8 below them."}, "notes": ["The hole leaves the supercell charged. The screening part includes a correction of +0.52 eV for its periodic images, with the electrons' permittivity of 4.2 to 4.4 that our DFT code gives in r²SCAN.", "Counted from the valence band's top, as the known error's measurements of such crystals are too, a shift tells as much of that top as of the atom's charge. Counted from the Fermi level, as most spectra are, the line would lie higher by up to that top's real distance from the conduction band. The top is r²SCAN's, whose error differs between kinds of state, so a small shift between two crystals with unlike tops may be the functional's.", "A positive shift is a higher binding energy than the reference's. The initial-state part is from the level's depth in the ground state, and the screening part is positive where the hole is screened less well than in the reference. Satellites, vibrations and surfaces are left out.", "The level's depth is from the crystal's own cell, and the screening part from two runs of the supercell with the same settings, with the hole and without. There the hole's atom is a species of its own, and the others may have softer PAW files.", "The reference was calculated at its measured structure.", "The remaining notes are on the crystal's structure and ground state.", "With spin–orbit coupling a gap in r²SCAN is usually too narrow, so it needn't be nearer the real one than the gap without."], "caution": "Some of these results are doubtful; see the notes after them.", "structure": {"cell": {"a": 7.965, "b": 8.309, "c": 5.906}, "sites": [["Bi", "4g", 0.1748, 0.3297, 0], ["Ga", "4e", 0, 0, 0.2582], ["Ga", "4h", 0.1493, 0.6632, 0.5], ["O", "2d", 0, 0.5, 0.5], ["O", "4g", 0.1473, 0.0685, 0], ["O", "4h", 0.1321, 0.0927, 0.5], ["O", "8i", 0.1301, 0.7929, 0.2433]], "relaxed_in": "r²SCAN", "starting_structure": "a measured one from the Crystallography Open Database"}, "values": {"binding_energy_from_the_valence_band_top_eV": 157.05, "binding_energy_shift_eV": 0.05, "initial_state_part_eV": -1.4, "screening_part_eV": 1.45, "counted_from": "the valence band's top", "reference_counted_from": "the Fermi level"}, "ground_state": {"method": "r²SCAN", "program": "our DFT code", "energy_above_hull_meV_per_atom": 0, "magnetic_order": "none"}, "notes_on_the_results": {"notes": ["In the supercell of the reference, bismuth, the hole raises the Fermi level by 0.3 eV, so these energies may all be too low by up to that much.", "The remaining notes are on the crystal's structure and ground state.", "The ground state's band edges weren't searched for again with spin–orbit coupling, so its gap with that may be too wide.", "Without spin–orbit coupling, a wide gap in r²SCAN of an oxide of Bi is typically within about 10% of the measured edge of absorption."]}, "run_times": {"this_property": ["Our DFT code, r²SCAN DFPT permittivity and Born charges with their ground state (30 atoms, 24 k-points, 96-point k-mesh for the field's response in a reduced basis): 3.2 min on 16 vCPUs (AMD EPYC).", "pydefect, image-charge correction: 2 s on 4 vCPUs (Intel Xeon).", "Its runs, timed or not, include those on its reference."]}}